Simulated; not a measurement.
{"formula": "BaMg2Sb2", "space_group": "P-3m1", "property": "core-level binding energy in X-ray photoemission", "of": {"line": "Sb 3d5/2"}, "method": {"name": "HSE06 without the valence electrons' spin–orbit coupling, with a core electron taken out of one atom in a supercell of 45 atoms, and the valence electrons relaxed (ΔSCF)", "program": "dft", "known_error": "In our tests without moments, this calculation in HSE06 put 15 measured lines of elements past Ti too low by 0.4 to 2.8 eV, so only differences between one element's crystals should be set against measurements."}, "notes": ["The hole leaves the supercell charged. The DFT code adds 0.21 eV for its periodic images, with the electrons' permittivity of 8.7 to 8.9 that it gives in r²SCAN.", "Counted from the valence band's top, an energy tells as much of that top as of the atom's charge, and a spectrum that is counted from the Fermi level would lie higher.", "If the valence band's top is mainly of the p states of Sb, spin–orbit coupling would raise it, and the energy with it, by tenths of an eV.", "The energies are the calculation's own, with no measured line to set their scale. In the supercell, the DFT code's search for a lower state of the electrons was off. Satellites, vibrations and surfaces are left out.", "The remaining notes are on the crystal's structure and ground state.", "Without spin–orbit coupling, a narrow gap in r²SCAN+rVV10 of a compound of Sb, Te, Hg or Tl can be too wide as well as too narrow.", "With spin–orbit coupling a gap in r²SCAN+rVV10 is usually too narrow, so it needn't be nearer the real one than the gap without."], "caution": "The crystal's structure or ground state is in some doubt; see the notes after the results.", "structure": {"cell": {"a": 4.773, "c": 8.145}, "sites": [["Ba", "1a", 0, 0, 0], ["Mg", "2d", "1/3", "2/3", 0.3764], ["Sb", "2d", "1/3", "2/3", 0.7316]], "relaxed_in": "r²SCAN+rVV10", "starting_structure": "a measured one from the Crystallography Open Database"}, "values": {"binding_energy_from_the_valence_band_top_eV": 524.1, "counted_from": "the valence band's top"}, "ground_state": {"method": "r²SCAN+rVV10", "program": "dft", "energy_above_hull_meV_per_atom": 0, "magnetic_order": "none"}, "notes_on_the_results": {"notes": ["The same calculation in plain r²SCAN gives 526.79 eV. Part of that difference is the core's own, and alike in all of the element's crystals.", "The remaining notes are on the crystal's structure and ground state.", "Learned potentials relaxed some other structures of this formula and put them higher, and DFT didn't calculate them, so one may still be lower."]}, "run_times": {"this_property": ["HSE06 single point (5 atoms, 81 k-points): 8 s on 16 vCPUs (AMD EPYC).", "r²SCAN DFPT permittivity and Born charges with their ground state (5 atoms, 243 k-points, 1,125-point k-mesh for the density and further k-points of its own for the field's response): 19 s on 16 vCPUs (AMD EPYC).", "pydefect, image-charge correction: 1 s on 4 vCPUs (Intel Xeon).", "HSE06 ΔSCF core-level binding energy from a ground state and a spin-polarised core-hole run (45 atoms, 9 k-points): 16 min on 32 vCPUs (AMD EPYC).", "r²SCAN+rVV10 single point (5 atoms, 81 k-points): 5 s on 4 vCPUs (AMD EPYC).", "r²SCAN single point (5 atoms, 81 k-points): 5 s on 4 vCPUs (AMD EPYC).", "r²SCAN ΔSCF core-level binding energy from a ground state and a spin-polarised core-hole run (45 atoms, 9 k-points): 90 s on 16 vCPUs (AMD EPYC).", "Together these used 9.3 vCPU-hours."]}}